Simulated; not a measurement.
{"formula": "Rb2US4", "space_group": "I4/mmm", "property": "spin–orbit splittings at the band edges", "method": {"name": "r²SCAN with spin–orbit coupling", "program": "dft", "known_error": "In our tests on 11 semiconductors with no atom heavier than tellurium, r²SCAN's split-off energies were typically 5% under the measured ones (in Carrier and Wei, arXiv:cond-mat/0403409), while its gaps are usually too narrow, and its spin splittings have had only one test against measurement (Sakano et al., arXiv:1205.3005)."}, "notes": ["The bands, and so the gap, were made self-consistent with spin–orbit coupling, with no atom moved.", "The crystal has an inversion, which with time reversal keeps every level twofold, so no band's spins are split.", "Coordinates of k are in the reciprocal axes of the conventional cell.", "The remaining notes are on the crystal's structure and ground state.", "The ground state's two gaps alone don't show whether spin–orbit coupling has inverted the bands.", "With spin–orbit coupling a gap in r²SCAN+rVV10 is usually too narrow, unless the bands are inverted, so it needn't be nearer the real one than the gap without."], "caution": "Some of these results are doubtful; see the notes after them.", "structure": {"cell": {"a": 5.155, "c": 16.341}, "sites": [["Rb", "4e", 0, 0, 0.3542], ["U", "2a", 0, 0, 0], ["S", "4c", 0, 0.5, 0], ["S", "4e", 0, 0, 0.1498]], "relaxed_in": "r²SCAN+rVV10", "starting_structure": "a calculated one, made by putting other elements into a structure from the Materials Project or the Crystallography Open Database and relaxing it with the learned potential PET-OMat"}, "values": {"r²SCAN_gap_without_the_coupling_eV": 0.68, "r²SCAN_gap_with_the_coupling_eV": 0.32, "valence_top_at": "zone-boundary point k = (0.5, 0.5, 0)", "conduction_bottom_at": "zone-boundary point k = (0.5, 0.5, 0)", "valence_spin_splitting_meV": 0, "valence_spin_splitting_coefficient_α_eV_Å": 0, "conduction_spin_splitting_meV": 0, "conduction_spin_splitting_coefficient_α_eV_Å": 0}, "ground_state": {"method": "r²SCAN+rVV10", "program": "dft", "energy_above_hull_meV_per_atom": 25, "magnetic_order": "none"}, "notes_on_the_results": {"notes": ["In so narrow a gap the coupling may have inverted the bands, which this calculation doesn't check.", "Without the coupling, the valence edge at the zone-boundary point k = (0.5, 0.5, 0) has three levels within 273 meV. With it, the second pair of levels there lies 213 meV lower than the first, and the third 279 meV lower. The closest fit to one threefold level has a split-off energy of under 1 meV. That doesn't count as a value, since the fit misses one of the levels by 5.9 meV.", "Without the coupling, the conduction edge isn't a threefold level that lies clear of the other bands, so it gets no split-off energy.", "The remaining notes are on the crystal's structure and ground state.", "At its size, the gap in r²SCAN+rVV10 is typically 20 to 40% too narrow, by our tests, and can be under half the real one."]}, "run_times": {"this_property": ["r²SCAN single point, 2 runs (7 atoms): 7 s (75 k-points) and 7 s (200 k-points) on 4 vCPUs (Intel Xeon).", "r²SCAN single point with band energies, 2 runs (7 atoms, 100 k-points): 17 s (bands at 4 k-points) and 22 s (bands at 61 k-points) on 4 vCPUs (Intel Xeon).", "r²SCAN+SOC single point with band energies (7 atoms, 64 k-points, with a search for the band edges over many further k-points): 17 s on 16 vCPUs (Intel Xeon).", "Together these used 8.1 vCPU-minutes."]}}